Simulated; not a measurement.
{"formula": "Mn3Co4Al", "space_group": "I4/mmm", "property": "surface energy and work function", "of": {"face": "(1 0 1)", "termination": "half a plane of Al, with Co at 0.48 Å beneath it as cut"}, "method": {"name": "r²SCAN on a slab", "program": "dft", "known_error": "In our r²SCAN tests on four faces of Fe and Ni, work functions were 0.25 to 1.0 eV too low, and Fe's mean surface energy matched measurement; other magnets' are untested."}, "notes": ["The slab was started in the crystal's magnetic order, and no other was tried at the face.", "The surface stress is rough: in our test on one face of a metal, it went from 0.8 to 1.9 N/m with the mesh and the thickness.", "The moments are sizes, for each element's outermost atoms, however deep those lie. Each is within a sphere whose radius is about 0.4 of its atom's shortest bond, so a change in that bond at the face changes the value by that alone.", "The cut leaves half of one plane on each side, and a face that ends in a whole plane can have very different values.", "The cut breaks 24.9 Mn–Co (2.43 to 2.47 Å), 20.7 Co–Co (2.83 to 2.91 Å), 16.6 Co–Al (2.47 Å), 12.4 Mn–Al (2.83 to 2.84 Å) and 8.3 Mn–Mn (2.83 Å) bonds per nm², for the two new faces together.", "The slab is bare and stoichiometric. A learned potential (PET-OMat) chose its cut and starting positions, from which r²SCAN relaxed it. A reconstruction may have been missed, and no other thickness was tried.", "The remaining notes are on the crystal's structure and ground state.", "r²SCAN puts the magnetic metals Cr, Fe and Co too low in energy beside many of their compounds, so one that has been made can seem unstable, most of all where that element is among its competing phases.", "r²SCAN can give a metal moments that are too large, or that the real one lacks, and can choose the wrong order.", "r²SCAN's large moments on Mn made several metals' volumes over 5% too large in our tests."], "structure": {"cell": {"a": 4, "c": 11.385}, "sites": [["Mn", "2a", 0, 0, 0], ["Mn", "4e", 0, 0, 0.2507], ["Co", "8g", 0, 0.5, 0.1279], ["Al", "2b", 0, 0, 0.5]], "relaxed_in": "r²SCAN", "starting_structure": "a calculated one from the Alexandria database", "slab": {"atoms": 48, "thickness_A": 11.3, "surface_cell": {"a": 4.0, "b": 12.07, "gamma": 90.0}}}, "values": {"surface_energy_J_per_m2": 2.68, "work_function_eV": 4.39, "tensile_surface_stress_averaged_over_directions_N_per_m": -0.9, "outer_atoms_move_out_from_slab_middle_A": {"Al": -0.09}, "moment_within_spheres_of_topmost_atoms_μB": {"Co": {"least": 1.59, "greatest": 2.04}, "Mn": 3.55}, "their_moment_within_spheres_in_the_crystal_μB": {"Co": 1.02, "Mn": 2.85}}, "ground_state": {"method": "r²SCAN", "program": "dft", "energy_above_hull_meV_per_atom": 45, "magnetic_order": "ferromagnetic"}, "notes_on_the_results": {"notes": ["Another cut of this face gives 2.65 J/m², as the mean of its two sides.", "Another cut of this face gives 2.64 J/m², as the mean of its two sides."]}, "run_times": {"this_property": ["The learned potential PET-OMat, first guess at the structure, which DFT may not use (8 atoms): 9 s on 4 vCPUs (AMD EPYC).", "The learned potential PET-OMat, screening and relaxations of candidate slabs, 3 runs (at most 96 atoms): from 35 s (1 face) to 2.3 min (14 faces) on 16 vCPUs, summing to 3.6 min.", "r²SCAN relaxation in a fixed cell (48 atoms, 49 k-points, spin-polarised, cell with vacuum, 6 steps): 8 s on one H100 GPU.", "r²SCAN single point (48 atoms, 100 k-points, spin-polarised, cell with vacuum): 2.9 min on 16 vCPUs (Intel Xeon).", "r²SCAN single point (8 atoms, 3,300 k-points, spin-polarised): 9 s on one H100 GPU.", "r²SCAN single point, 2 runs (8 atoms, spin-polarised): 2.2 min (3,528 k-points) and 4.5 min (2,352 k-points) on 4 vCPUs.", "r²SCAN relaxation in a fixed cell, 4 runs (spin-polarised, cell with vacuum): from 39 s (16 atoms, 81 k-points, 8 steps) to 9.5 min (48 atoms, 30 k-points, 10 steps) on 16 vCPUs (AMD EPYC), summing to 15 min.", "r²SCAN single point, 6 runs (spin-polarised): from 28 s (16 atoms, 196 k-points, cell with vacuum) to 6.3 min (48 atoms, 63 k-points, cell with vacuum) on 16 vCPUs (AMD EPYC), summing to 15 min.", "Together these used 10 vCPU-hours and 17 s of an H100.", "These runs were for 5 cuts of its faces together."]}}